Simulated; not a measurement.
{"material": "BaTiO₃/La₀.₅Bi₀.₅ScO₃ on La₀.₅Bi₀.₅ScO₃(001)", "family": "junctions of perovskite oxides", "design": {"substrate": "La0.5Bi0.5ScO3", "face": "001", "first": "BaTiO3", "second": "La0.5Bi0.5ScO3"}, "junction": "BaTiO₃/La₀.₅Bi₀.₅ScO₃ on La₀.₅Bi₀.₅ScO₃(001)", "structure": "perovskite", "substrate": "La₀.₅Bi₀.₅ScO₃", "face": "(001)", "method": {"program": "dft", "version": "0.2.0 for most permittivities and relaxations of superlattices", "settings": "PAW at 520 eV. Each layer is relaxed in r²SCAN as a strained bulk crystal. Its band edges are those of a dielectric-dependent hybrid, which is PBE0 with its share of exact exchange set once to the inverse of the layer's electronic permittivity in r²SCAN. r²SCAN adds the shifts from a finer k-mesh and from spin–orbit coupling. The potentials at the atoms of an r²SCAN superlattice line up the two layers, whose middles are held while the interfaces relax, and the barriers are the mean of its two interfaces'."}, "check_against_measurements": {"summary": "The barrier for holes was compared with five measured junctions (Schafranek et al., 2011; Treske et al., 2015; Baniecki et al., 2017; Kim et al., 2019; Hoffmann et al., 2026), which are too few for a verdict. Two of the five are photoemission values that their authors think 0.3 and 0.4 eV too small, and two more junctions were left out since laboratories disagree. Its mean error was 0.58 eV in a value, more than the measured values' mean size of 0.34 eV, and 0.43 eV in a change between two junctions, which beats predicting no change (0.73 eV) only through one of the five. Two barriers calculated as 1.1 eV were measured as 0.16 and 0.30 eV, and one calculated as −0.54 eV as 0.15 eV. HSE06, which hadn't been chosen beforehand, did better on the same five, with 0.37 eV in a value and 0.16 eV in a change. The barrier for electrons did worse than predicting no change, with a mean error of 1.2 eV on six junctions, whose values were derived from valence offsets and gaps, or from tunnelling fits that their authors call underestimates (Kim et al., 2017 and 2019; Cho et al., 2021). Alloys and the gaps are unchecked.", "properties": {"barrier for holes": {"bar": "missed, with too few cases, an error in a change of 0.43 eV, against a bar of 0.35 and 0.73 for predicting no change, and an error in a value of 0.58 eV, against a bar of 0.17", "least_change_taken_as_resolved": "0.75 eV"}}, "failed": {"barrier for electrons": "an error in a change of 0.83 eV, against a bar of 0.13 and 0.27 for predicting no change"}}, "warnings": "An alloy is one small ordered cell, the interfaces are undoped, and the atoms don't vibrate. Whether a layer could be grown, or would relax its strain, separate or take another structure, is untested. Each bulk layer keeps a centre of inversion, so a ferroelectric is calculated unpolarised. The superlattice's free planes can polarise. In five junctions with a titanate, barring their moves in the plane changed the r²SCAN line-up by up to 0.05 eV. Relaxed in the DFT code's r²SCAN, eleven alloys' lattice constants lay from 0.1% below to 0.8% above the interpolated ones, so an alloy's strains can be out by that much. Two B cations in equal amounts are in rock-salt order, whose gap may be far from a random alloy's. The layers share an AO plane at one interface and a BO₂ plane at the other, and the barriers are the mean of the two. Those planes leave no charge even where the cations' valences differ, so any electron gas is left out.", "definitions": "The barrier for electrons is the second layer's conduction edge less the first's, and that for holes is the first's valence edge less the second's. Of the four methods, the last is the result, and the only one that the check against measurements speaks of. The substrate only sets the lattice in the plane. Strain is positive under tension, against a lattice that in an alloy is interpolated linearly between calculated ones.", "barriers_from_the_first_layer_into_the_second_eV": {"r²SCAN": {"electrons": 1.968, "holes": -0.545}, "HSE06": {"electrons": 1.898, "holes": -0.794}, "dielectric-dependent hybrid": {"electrons": 1.978, "holes": -0.603}, "that hybrid with spin–orbit coupling": {"electrons": 1.32, "holes": -0.598}}, "calculated_alignment": "staggered (type II)", "layers": [{"material": "BaTiO₃", "is_an_ordered_model_of_an_alloy": false, "strains_along_the_cell_vectors_in_the_plane_percent": [1.17, 1.17], "principal_strains_in_the_plane_percent": [1.17, 1.17], "strain_along_the_growth_percent": -0.82, "mean_bonds_A": {"Ti–O": 2.007}, "mean_B_O_B_angles_degrees": {"in the plane": 180.0, "across the plane": 180.0}, "electronic_permittivity_r2scan": 6.07, "share_of_exact_exchange": 0.165, "orbitals_of_the_edges_r2scan": {"valence": {"O 2p": 0.999}, "conduction": {"Ti 3d": 1.0}}, "gap_eV": {"r²SCAN": 2.095, "HSE06": 3.146, "dielectric-dependent hybrid": 3.128, "that hybrid with spin–orbit coupling": 3.119}, "structure_before_relaxing_A": {"symbols": ["O", "O", "O", "O", "O", "O", "O", "O", "O", "O", "O", "O", "Ti", "Ti", "Ti", "Ti", "Ba", "Ba", "Ba", "Ba"], "cell": [[5.715, 0.0, 0.0], [0.0, 5.715, 0.0], [0.0, 0.0, 7.932522]], "positions": [[1.285875, 1.571625, -0.198335], [4.143375, 1.285875, 0.198335], [1.571625, 4.429125, -0.198335], [4.429125, 4.143375, 0.198335], [0.285718, 0.0, 1.98313], [2.571782, 2.8575, 1.98313], [1.285875, 1.571625, 4.164596], [4.143375, 1.285875, 3.767926], [1.571625, 4.429125, 4.164596], [4.429125, 4.143375, 3.767926], [-0.285718, 0.0, 5.949391], [3.143218, 2.8575, 5.949391], [0.0, 0.0, 0.0], [2.8575, 2.8575, 0.0], [0.0, 0.0, 3.966261], [2.8575, 2.8575, 3.966261], [2.8575, 0.0, 1.98313], [0.0, 2.8575, 1.98313], [2.8575, 0.0, 5.949391], [0.0, 2.8575, 5.949391]]}, "structure_after_relaxing_A": {"symbols": ["O", "O", "O", "O", "O", "O", "O", "O", "O", "O", "O", "O", "Ti", "Ti", "Ti", "Ti", "Ba", "Ba", "Ba", "Ba"], "cell": [[5.715, 0.0, 0.0], [0.0, 5.715, 0.0], [0.0, 0.0, 7.92261]], "positions": [[1.428713, 1.42877, 7.922513], [4.286213, 1.42873, 9.7e-05], [1.428787, 4.28627, 7.922513], [4.286287, 4.28623, 9.7e-05], [0.000149, -1.4e-05, 1.980653], [2.857351, 2.857486, 1.980653], [1.428713, 1.42877, 3.961403], [4.286213, 1.42873, 3.961208], [1.428787, 4.28627, 3.961403], [4.286287, 4.28623, 3.961208], [5.714851, 1.4e-05, 5.941958], [2.857649, 2.857514, 5.941958], [-0.0, 0.0, 0.0], [2.8575, 2.8575, 0.0], [-0.0, 0.0, 3.961305], [2.8575, 2.8575, 3.961305], [2.857497, -9e-06, 1.980653], [3e-06, 2.857491, 1.980653], [2.857503, 9e-06, 5.941958], [-3e-06, 2.857509, 5.941958]]}}, {"material": "La₀.₅Bi₀.₅ScO₃", "is_an_ordered_model_of_an_alloy": true, "strains_along_the_cell_vectors_in_the_plane_percent": [0.0, 0.0], "principal_strains_in_the_plane_percent": [0.0, 0.0], "strain_along_the_growth_percent": 0.16, "mean_bonds_A": {"Sc–O": 2.114}, "mean_B_O_B_angles_degrees": {"in the plane": 146.1, "across the plane": 146.1}, "electronic_permittivity_r2scan": 5.33, "share_of_exact_exchange": 0.188, "orbitals_of_the_edges_r2scan": {"valence": {"O 2p": 0.802, "La 5d": 0.007, "La 4f": 0.01, "Bi 6s": 0.16, "Bi 6p": 0.013}, "conduction": {"O 2s": 0.057, "O 2p": 0.153, "Sc 3d": 0.211, "La 5d": 0.021, "La 4f": 0.03, "Bi 6p": 0.515}}, "gap_eV": {"r²SCAN": 3.518, "HSE06": 4.249, "dielectric-dependent hybrid": 4.503, "that hybrid with spin–orbit coupling": 3.841}, "structure_before_relaxing_A": {"symbols": ["O", "O", "O", "O", "O", "O", "O", "O", "O", "O", "O", "O", "Sc", "Sc", "Sc", "Sc", "La", "Bi", "La", "Bi"], "cell": [[5.715, 0.0, 0.0], [0.0, 5.715, 0.0], [0.0, 0.0, 8.082]], "positions": [[1.285875, 1.571625, -0.202056], [4.143375, 1.285875, 0.202056], [1.571625, 4.429125, -0.202056], [4.429125, 4.143375, 0.202056], [0.285742, 0.0, 2.0205], [2.571758, 2.8575, 2.0205], [1.285875, 1.571625, 4.243056], [4.143375, 1.285875, 3.838944], [1.571625, 4.429125, 4.243056], [4.429125, 4.143375, 3.838944], [-0.285742, 0.0, 6.0615], [3.143242, 2.8575, 6.0615], [0.0, 0.0, 0.0], [2.8575, 2.8575, 0.0], [0.0, 0.0, 4.041], [2.8575, 2.8575, 4.041], [2.8575, 0.0, 2.0205], [0.0, 2.8575, 2.0205], [2.8575, 0.0, 6.0615], [0.0, 2.8575, 6.0615]]}, "structure_after_relaxing_A": {"symbols": ["O", "O", "O", "O", "O", "O", "O", "O", "O", "O", "O", "O", "Sc", "Sc", "Sc", "Sc", "La", "Bi", "La", "Bi"], "cell": [[5.715, 0.0, 0.0], [0.0, 5.715, 0.0], [0.0, 0.0, 8.095219]], "positions": [[1.134946, 1.727831, 7.595551], [3.952034, 1.107837, 0.348585], [1.762966, 4.607163, 7.746634], [4.580054, 3.987169, 0.499668], [0.543138, 0.193745, 2.023805], [2.218778, 3.004844, 2.023805], [1.134946, 1.727831, 4.547277], [3.952034, 1.107837, 3.699024], [1.762966, 4.607163, 4.396194], [4.580054, 3.987169, 3.547942], [5.171862, -0.193745, 6.071414], [3.496222, 2.710156, 6.071414], [0.0, 0.0, -0.0], [2.8575, 2.8575, -0.0], [0.0, 0.0, 4.047609], [2.8575, 2.8575, 4.047609], [2.888488, -0.229472, 2.023805], [-0.061636, 2.673744, 2.023805], [2.826512, 0.229472, 6.071414], [0.061636, 3.041256, 6.071414]]}}], "superlattice": {"thicknesses_A": {"BaTiO₃": 21.8, "La₀.₅Bi₀.₅ScO₃": 26.3}, "atoms_held": [1, 3, 6, 8, 11, 14, 17, 20, 23, 26, 29, 31, 34, 36, 39, 42, 45, 48, 51, 53, 56, 59, 63, 66, 70, 73, 76, 79, 82, 85, 89, 92, 95, 98, 102, 105, 108, 111, 115, 118], "structure_before_relaxing_A": {"symbols": ["O", "O", "O", "O", "O", "O", "O", "O", "O", "O", "O", "O", "O", "O", "O", "O", "O", "O", "O", "O", "O", "O", "O", "O", "O", "O", "O", "O", "O", "O", "O", "O", "O", "Ti", "Ti", "Ti", "Ti", "Ti", "Ti", "Ti", "Ti", "Ti", "Ti", "Ti", "Ba", "Ba", "Ba", "Ba", "Ba", "Ba", "Ba", "Ba", "Ba", "Ba", "Ba", "O", "O", "O", "O", "O", "O", "O", "O", "O", "O", "O", "O", "O", "O", "O", "O", "O", "O", "O", "O", "O", "O", "O", "O", "O", "O", "O", "O", "O", "O", "O", "O", "O", "O", "O", "O", "O", "O", "O", "Sc", "Sc", "Sc", "Sc", "Sc", "Sc", "Sc", "Sc", "Sc", "Sc", "Sc", "Sc", "Sc", "La", "La", "La", "Bi", "Bi", "Bi", "La", "La", "La", "La", "Bi", "Bi", "Bi"], "cell": [[5.715, 0.0, 0.0], [0.0, 5.715, 0.0], [0.0, 0.0, 48.096639]], "positions": [[1.428713, 1.42877, 48.096542], [1.428713, 1.42877, 7.922513], [1.428713, 1.42877, 15.845123], [4.286213, 1.42873, 7.922707], [4.286213, 1.42873, 15.845317], [1.428787, 4.28627, 48.096542], [1.428787, 4.28627, 7.922513], [1.428787, 4.28627, 15.845123], [4.286287, 4.28623, 7.922707], [4.286287, 4.28623, 15.845317], [0.000149, 5.714986, 1.980653], [0.000149, 5.714986, 9.903263], [0.000149, 5.714986, 17.825873], [2.857351, 2.857486, 1.980653], [2.857351, 2.857486, 9.903263], [2.857351, 2.857486, 17.825873], [1.428713, 1.42877, 3.961403], [1.428713, 1.42877, 11.884013], [1.428713, 1.42877, 19.806623], [4.286213, 1.42873, 3.961208], [4.286213, 1.42873, 11.883818], [4.286213, 1.42873, 19.806428], [1.428787, 4.28627, 3.961403], [1.428787, 4.28627, 11.884013], [1.428787, 4.28627, 19.806623], [4.286287, 4.28623, 3.961208], [4.286287, 4.28623, 11.883818], [4.286287, 4.28623, 19.806428], [5.714851, 1.4e-05, 5.941958], [5.714851, 1.4e-05, 13.864568], [2.857649, 2.857514, 5.941958], [2.857649, 2.857514, 13.864568], [2.857649, 2.857514, 21.787178], [-0.0, -0.0, -0.0], [-0.0, -0.0, 7.92261], [-0.0, -0.0, 15.84522], [2.8575, 2.8575, 7.92261], [2.8575, 2.8575, 15.84522], [-0.0, -0.0, 3.961305], [-0.0, -0.0, 11.883915], [-0.0, -0.0, 19.806525], [2.8575, 2.8575, 3.961305], [2.8575, 2.8575, 11.883915], [2.8575, 2.8575, 19.806525], [2.857497, 5.714991, 1.980653], [2.857497, 5.714991, 9.903263], [2.857497, 5.714991, 17.825873], [3e-06, 2.857491, 1.980653], [3e-06, 2.857491, 9.903263], [3e-06, 2.857491, 17.825873], [2.857503, 9e-06, 5.941958], [2.857503, 9e-06, 13.864568], [5.714997, 2.857509, 5.941958], [5.714997, 2.857509, 13.864568], [5.714997, 2.857509, 21.787178], [1.134946, 1.727831, 23.311314], [1.134946, 1.727831, 31.406533], [1.134946, 1.727831, 39.501752], [3.952034, 1.107837, 24.159567], [3.952034, 1.107837, 32.254786], [3.952034, 1.107837, 40.350005], [3.952034, 1.107837, 0.348585], [1.762966, 4.607163, 23.462397], [1.762966, 4.607163, 31.557616], [1.762966, 4.607163, 39.652835], [4.580054, 3.987169, 24.31065], [4.580054, 3.987169, 32.405869], [4.580054, 3.987169, 40.501088], [4.580054, 3.987169, 0.499668], [0.543138, 0.193745, 25.834787], [0.543138, 0.193745, 33.930006], [0.543138, 0.193745, 42.025225], [2.218778, 3.004844, 25.834787], [2.218778, 3.004844, 33.930006], [2.218778, 3.004844, 42.025225], [1.134946, 1.727831, 28.358259], [1.134946, 1.727831, 36.453478], [1.134946, 1.727831, 44.548697], [3.952034, 1.107837, 27.510006], [3.952034, 1.107837, 35.605225], [3.952034, 1.107837, 43.700444], [1.762966, 4.607163, 28.207176], [1.762966, 4.607163, 36.302395], [1.762966, 4.607163, 44.397614], [4.580054, 3.987169, 27.358924], [4.580054, 3.987169, 35.454143], [4.580054, 3.987169, 43.549362], [5.171862, 5.521255, 21.787177], [5.171862, 5.521255, 29.882396], [5.171862, 5.521255, 37.977615], [5.171862, 5.521255, 46.072834], [3.496222, 2.710156, 29.882396], [3.496222, 2.710156, 37.977615], [3.496222, 2.710156, 46.072834], [-0.0, -0.0, 23.810982], [-0.0, -0.0, 31.906201], [-0.0, -0.0, 40.00142], [2.8575, 2.8575, 23.810982], [2.8575, 2.8575, 31.906201], [2.8575, 2.8575, 40.00142], [2.8575, 2.8575, 0.0], [-0.0, -0.0, 27.858591], [-0.0, -0.0, 35.95381], [-0.0, -0.0, 44.049029], [2.8575, 2.8575, 27.858591], [2.8575, 2.8575, 35.95381], [2.8575, 2.8575, 44.049029], [2.888488, 5.485528, 25.834787], [2.888488, 5.485528, 33.930006], [2.888488, 5.485528, 42.025225], [5.653364, 2.673744, 25.834787], [5.653364, 2.673744, 33.930006], [5.653364, 2.673744, 42.025225], [2.826512, 0.229472, 21.787177], [2.826512, 0.229472, 29.882396], [2.826512, 0.229472, 37.977615], [2.826512, 0.229472, 46.072834], [0.061636, 3.041256, 29.882396], [0.061636, 3.041256, 37.977615], [0.061636, 3.041256, 46.072834]]}, "structure_after_relaxing_A": {"symbols": ["O", "O", "O", "O", "O", "O", "O", "O", "O", "O", "O", "O", "O", "O", "O", "O", "O", "O", "O", "O", "O", "O", "O", "O", "O", "O", "O", "O", "O", "O", "O", "O", "O", "Ti", "Ti", "Ti", "Ti", "Ti", "Ti", "Ti", "Ti", "Ti", "Ti", "Ti", "Ba", "Ba", "Ba", "Ba", "Ba", "Ba", "Ba", "Ba", "Ba", "Ba", "Ba", "O", "O", "O", "O", "O", "O", "O", "O", "O", "O", "O", "O", "O", "O", "O", "O", "O", "O", "O", "O", "O", "O", "O", "O", "O", "O", "O", "O", "O", "O", "O", "O", "O", "O", "O", "O", "O", "O", "O", "Sc", "Sc", "Sc", "Sc", "Sc", "Sc", "Sc", "Sc", "Sc", "Sc", "Sc", "Sc", "Sc", "La", "La", "La", "Bi", "Bi", "Bi", "La", "La", "La", "La", "Bi", "Bi", "Bi"], "cell": [[5.715, 0.0, 0.0], [0.0, 5.715, 0.0], [0.0, 0.0, 48.096639]], "positions": [[1.311466, 1.426493, 47.803863], [1.428713, 1.42877, 7.922513], [1.356619, 1.395578, 15.847435], [4.286213, 1.42873, 7.922707], [4.220687, 1.464462, 15.869803], [1.521433, 4.44257, 47.75981], [1.428787, 4.28627, 7.922513], [1.360815, 4.320325, 15.841257], [4.286287, 4.28623, 7.922707], [4.221618, 4.252899, 15.867377], [0.085976, 5.692368, 1.929638], [0.000149, 5.714986, 9.903263], [-0.005046, 5.703814, 17.845427], [2.791847, 2.819614, 2.042395], [2.857351, 2.857486, 9.903263], [2.766178, 2.862087, 17.820742], [1.40479, 1.345388, 3.984283], [1.428713, 1.42877, 11.884013], [1.397902, 1.357114, 19.935455], [4.340242, 1.350763, 3.934072], [4.286213, 1.42873, 11.883818], [4.233176, 1.460805, 19.739517], [1.446371, 4.221229, 3.984519], [1.428787, 4.28627, 11.884013], [1.391478, 4.343897, 19.934864], [4.253894, 4.22582, 3.938159], [4.286287, 4.28623, 11.883818], [4.18723, 4.292136, 19.782739], [5.707145, -0.022576, 5.94393], [5.714851, 1.4e-05, 13.864568], [2.866473, 2.831031, 5.964401], [2.857649, 2.857514, 13.864568], [2.989305, 2.735064, 21.722194], [-0.043941, 0.069968, -0.016949], [0.0, 0.0, 7.92261], [0.13174, -0.000355, 15.853809], [2.8575, 2.8575, 7.92261], [2.984027, 2.861121, 15.860543], [0.014303, 0.11982, 3.976876], [0.0, 0.0, 11.883915], [0.098649, 0.009913, 19.839601], [2.845957, 2.989631, 3.945037], [2.8575, 2.8575, 11.883915], [2.997912, 2.8831, 19.825909], [2.856067, 5.730845, 1.976333], [2.857497, 5.714991, 9.903263], [2.894447, 5.723798, 17.821681], [-0.001272, 2.875667, 1.986045], [3e-06, 2.857491, 9.903263], [0.049486, 2.86019, 17.83476], [2.863377, 0.021557, 5.961194], [2.857503, 9e-06, 13.864568], [5.711539, 2.877804, 5.961703], [5.714997, 2.857509, 13.864568], [5.753023, 2.905803, 21.812142], [1.232009, 1.629475, 23.647138], [1.134946, 1.727831, 31.406533], [1.139275, 1.724127, 39.48784], [3.999605, 1.071787, 23.980998], [3.952034, 1.107837, 32.254786], [3.945617, 1.114341, 40.348736], [4.226231, 1.224171, 0.00644], [1.840263, 4.620451, 23.471203], [1.762966, 4.607163, 31.557616], [1.751459, 4.603032, 39.636632], [4.617294, 3.951858, 24.271295], [4.580054, 3.987169, 32.405869], [4.563137, 4.003593, 40.53022], [4.510397, 4.142385, 0.019356], [0.533446, 0.094477, 25.872134], [0.543138, 0.193745, 33.930006], [0.542548, 0.175411, 41.999657], [2.247912, 3.056264, 25.860213], [2.218778, 3.004844, 33.930006], [2.211275, 3.021506, 42.00839], [1.140348, 1.725984, 28.348901], [1.134946, 1.727831, 36.453478], [1.192313, 1.67863, 44.519803], [3.943814, 1.098952, 27.495086], [3.952034, 1.107837, 35.605225], [3.958338, 1.097473, 43.731066], [1.757894, 4.592872, 28.243576], [1.762966, 4.607163, 36.302395], [1.794866, 4.640542, 44.346288], [4.585745, 3.98372, 27.358672], [4.580054, 3.987169, 35.454143], [4.629868, 3.962167, 43.631123], [5.395501, 5.691667, 21.719999], [5.166969, 5.521965, 29.889609], [5.171862, 5.521255, 37.977615], [5.289958, 5.470733, 46.047894], [3.504915, 2.708135, 29.886829], [3.496222, 2.710156, 37.977615], [3.365818, 2.799375, 46.022117], [0.086688, -0.023689, 23.866362], [0.0, 0.0, 31.906201], [-0.00254, 0.013177, 39.991834], [2.834481, 2.822845, 23.848149], [2.8575, 2.8575, 31.906201], [2.849545, 2.861643, 39.994035], [2.850564, 2.899208, -0.061711], [0.000103, -0.007947, 27.874924], [0.0, 0.0, 35.95381], [0.043314, 0.057119, 43.999087], [2.88363, 2.869336, 27.876309], [2.8575, 2.8575, 35.95381], [2.786864, 2.83915, 44.027156], [2.913359, 5.506038, 25.80016], [2.888488, 5.485528, 33.930006], [2.890451, 5.49607, 42.031306], [5.715243, 2.688121, 25.831012], [5.653364, 2.673744, 33.930006], [5.637457, 2.715313, 42.047655], [2.924584, 0.149277, 21.800988], [2.826916, 0.231677, 29.885819], [2.826512, 0.229472, 37.977615], [2.782311, 0.208874, 46.039087], [0.079838, 3.043861, 29.877892], [0.061636, 3.041256, 37.977615], [-0.161926, 3.252066, 46.141885]]}}, "run_times": ["r²SCAN relaxation of a strained layer in the DFT code, 4 runs (20 atoms): 29 to 66 s each on 16 vCPUs (AMD EPYC, Intel Xeon).", "r²SCAN bands and permittivity of a strained layer in the DFT code, 2 runs (20 atoms): 70 to 107 s each on 16 vCPUs (AMD EPYC, Intel Xeon).", "r²SCAN, HSE06, dielectric-dependent hybrid and spin–orbit levels of a strained layer in the DFT code, 2 runs (20 atoms): 148 to 183 s each on 16 vCPUs (AMD EPYC, Intel Xeon).", "r²SCAN relaxation of the superlattice (120 atoms): 658 s on 16 vCPUs (Intel Xeon)."]}